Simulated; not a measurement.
{"formula": "SnB5O7F3", "space_group": "Cmc2_1", "property": "electric field gradients and quadrupole couplings", "method": {"name": "r²SCAN", "program": "dft", "known_error": "In our tests on 74 crystals, 83 quadrupole couplings of various elements lay typically 10% from the measured ones, and within 25% four times in five, though small ones can be far off."}, "notes": ["The gradients are for atoms at rest. Vzz is the tensor's principal value of largest size. A coupling is the size of eQVzz/h, for the isotope's tabulated quadrupole moment Q (Stone, IAEA, INDC(NDS)-0833, 2021). A site's number counts its element's sites in the structure's order.", "Spin–orbit coupling is left out, which can move the gradients at and beside Sn. In our tests it moved some heavy elements' by next to nothing, and Bi's in Bi₂Se₃ by over half.", "The remaining notes are on the crystal's structure and ground state.", "The gap in r²SCAN is typically 20 to 30% too narrow, by our tests.", "With spin–orbit coupling a gap in r²SCAN is usually too narrow, so it needn't be nearer the real one than the gap without."], "caution": "Some of these results are doubtful; see the notes after them.", "structure": {"cell": {"a": 9.973, "b": 8.668, "c": 8.098}, "sites": [["Sn", "4a", 0, 0.2233, 0], ["B", "4a", 0, 0.1804, 0.3765], ["B", "8b", 0.136, 0.359, 0.5698], ["B", "8b", 0.2347, 0.2423, 0.312], ["O", "4a", 0, 0.3157, 0.4905], ["O", "8b", 0.1146, 0.1769, 0.2684], ["O", "8b", 0.1515, 0.2759, 0.7227], ["O", "8b", 0.2436, 0.3249, 0.4549], ["F", "4a", 0, 0.0459, 0.4816], ["F", "8b", 0.134, 0.4811, 0.099]], "relaxed_in": "r²SCAN", "starting_structure": "a guess, made by putting other elements into another crystal's structure, and relaxing or resizing it with learned potentials"}, "values": {"sites": {"Sn": {"Vzz_1e21_V_per_m2": 5.76, "asymmetry": 0.49}, "B1": {"Vzz_1e21_V_per_m2": 0.63, "asymmetry": 0.89, "Vzz_axis": "at 18° to its shortest bond (to F)", "isotope": "11B", "quadrupole_coupling_size_MHz": 0.618, "highest_NQR_line_MHz": 0.348}, "B2": {"Vzz_1e21_V_per_m2": 0.66, "asymmetry": 0.69, "Vzz_axis": "at 59° to its shortest bond (to F)", "isotope": "11B", "quadrupole_coupling_size_MHz": 0.65, "highest_NQR_line_MHz": 0.35}, "B3": {"Vzz_1e21_V_per_m2": 2.46, "asymmetry": 0.23, "Vzz_axis": "at 89° to its shortest bond (to O)", "isotope": "11B", "quadrupole_coupling_size_MHz": 2.42, "highest_NQR_line_MHz": 1.22}, "O1": {"Vzz_1e21_V_per_m2": -13.0, "asymmetry": 0.05, "isotope": "17O", "quadrupole_coupling_size_MHz": 8.07, "highest_NQR_line_MHz": 2.42}, "O2": {"Vzz_1e21_V_per_m2": 7.88, "asymmetry": 0.58, "isotope": "17O", "quadrupole_coupling_size_MHz": 4.88, "highest_NQR_line_MHz": 1.38}, "O3": {"Vzz_1e21_V_per_m2": 9.29, "asymmetry": 0.17, "isotope": "17O", "quadrupole_coupling_size_MHz": 5.75, "highest_NQR_line_MHz": 1.72}, "O4": {"Vzz_1e21_V_per_m2": 8.53, "asymmetry": 0.34, "isotope": "17O", "quadrupole_coupling_size_MHz": 5.28, "highest_NQR_line_MHz": 1.55}, "F1": {"Vzz_1e21_V_per_m2": 16.1, "asymmetry": 0.08}, "F2": {"Vzz_1e21_V_per_m2": 15.3, "asymmetry": 0.1}}}, "ground_state": {"method": "r²SCAN", "program": "dft", "energy_above_hull_meV_per_atom": 0, "magnetic_order": "none"}, "notes_on_the_results": {"notes": ["By Löwdin's projections, B1's p orbital along the axis of Vzz holds 0.53 electrons, and the two across it 0.57 each on average; B2's p orbital along the axis of Vzz holds 0.53 electrons, and the two across it 0.56 each on average; B3's p orbital along the axis of Vzz holds 0.51 electrons, and the two across it 0.61 each on average. These counts move charge from anions to cations, so they compare only between sites with like neighbours, and to about 0.03 electron. In our tests an imbalance of under 0.2 electron followed the gradient poorly.", "Where the asymmetry is near 1, Vzz's sign and axis say little."]}, "run_times": {"this_property": ["r²SCAN single point with electric field gradients (32 atoms, 128 k-points): 12 s on 16 vCPUs (AMD EPYC).", "r²SCAN single point (32 atoms, 128 k-points): 27 s on 16 vCPUs (AMD EPYC).", "Together these used 10 vCPU-minutes."]}}